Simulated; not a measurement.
{"material": "Rh(001) on GeO₂(0001) (quartz structure)", "family": "metal films on oxides and halides", "design": {"metal": "Rh(001)", "substrate": "GeO2(0001)"}, "interface": "Rh(001) on GeO₂(0001) (quartz structure)", "metal_structure": "fcc", "model": "A clean film on a clean face, at 0 K. It is strained to a common cell with at least six of its atoms to a layer, and never to a smaller one or a multiple of that, even where the two lattices match, so it usually meets the face at many different sites. The work of adhesion is the work to part them, or twice the metal's surface energy if that is less. The contact angle follows from it by the Young–Dupré equation.", "method": "r²SCAN+rVV10 with PAW at 450 eV, in the DFT code. The learned potential PET-MAD searched for the face's reconstruction and the film's placing, and DFT relaxed the lowest that it found, with the ceramic's lower half held and the film's outer layers rigid. There is no dipole correction. Each material's crystal and surface energy, and an insulator's band edges, were calculated once beforehand, and aren't among this design's timed runs.", "check_against_measurements": {"summary": "The work of adhesion was compared with published wetting, mostly read at second hand (Harding 1970, Ogino 1973, Li 1992, Gladkikh 2015, and others). Nearly all is of liquid drops, whose works were divided by 0.78, the median ratio of the liquids' measured tensions to the calculated surface energies. On 46 pairs, changes were 0.73 J/m² off, against 0.84 for predicting none, but changes of substrate alone were no better than predicting none, and Fe, Co and Ni on silica came out about 1 J/m² too low. So the least change is supported only for a change of metal. A single contact angle, fitted to all pairs, does better, at 0.60. Pairs that reacted in the laboratory were left out, though some are allowed here, such as Ti on MgO. The angle was not scored, and the height and the barrier are unchecked. Three pairs that were found later, on Y₂O₃ and BaTiO₃, were missed by 0.4 to 0.6 J/m², and leave those figures nearly as they are. Only 16 of the listed crystals were compared, so the rest are unchecked, as are films of Sb, Bi and compounds.", "properties": {"work of adhesion": {"bar": "missed, with an error in a change of 0.73 J/m² where at most 0.45 was allowed, and 73% of signs right where 80% were needed", "least_change_taken_as_resolved": "0.8 J/m²"}}, "failed": {"a work of adhesion's change between two substrates": "an error in a change of 0.68 J/m², against a bar of 0.45 and 0.60 for predicting no change"}}, "warnings": ["A barrier below about 1 eV may be no barrier at all, since r²SCAN's Fermi level stops near its own conduction edge, which lies up to 0.8 eV below HSE06's."], "work_of_adhesion_J_per_m2": 0.49, "work_to_part_J_per_m2": 0.49, "work_to_part_before_sides_relax_J_per_m2": 0.51, "work_to_part_by_PET_MAD_J_per_m2": 0.19, "contact_angle_degrees": 147, "metal_surface_energy_J_per_m2": 3.08, "ceramic_surface_energy_mean_of_both_faces_J_per_m2": 1.03, "first_layer_above_highest_ceramic_atom_angstrom": 2.78, "first_layer_to_nearest_ceramic_atom": {"Rh–O": {"least_angstrom": 2.8, "mean_angstrom": 3.1}, "Rh–Ge": {"least_angstrom": 3.54, "mean_angstrom": 3.81}}, "area_angstrom2": 105.0, "film_principal_strains": [0.0068, -0.0312], "angle_as_laid_between_film_shortest_in_plane_bond_and_face_shortest_repeat_degrees": 12.2, "k_mesh": [3, 2, 1], "electron_barrier_with_HSE06_edges_eV": 0.53, "ceramic_HSE06_gap_on_its_mesh_eV": 5.49, "barrier_range_over_the_middle_atoms_eV": 0.17, "barrier_definition": "The bulk's HSE06 conduction edge, lined up on the electrostatic potential at the slab's middle atoms, less the slab's r²SCAN+rVV10 Fermi level. The range is the span of those atoms' line-ups. That span is between single sites of a thin, relaxed slab, and isn't the mean's error. In 101 test designs the innermost atoms alone moved the mean by at most about 0.25 eV.", "bulk_HSE06_and_r2SCAN_edges_seconds_on_16_CPUs": 22, "structure_relaxed_by_PET_MAD": {"cell_angstrom": [[-7.386, 4.264, 0.0], [-2.462, -12.792, 0.0], [0.0, 0.0, 34.018]], "elements": ["O", "O", "O", "O", "O", "Ge", "Ge", "Ge", "Ge", "Ge", "O", "O", "O", "O", "O", "O", "O", "O", "O", "O", "Ge", "Ge", "Ge", "Ge", "Ge", "O", "O", "O", "O", "O", "O", "O", "O", "O", "O", "Ge", "Ge", "Ge", "Ge", "Ge", "O", "O", "O", "O", "O", "O", "O", "O", "O", "O", "Ge", "Ge", "Ge", "Ge", "Ge", "O", "O", "O", "O", "O", "O", "O", "O", "O", "O", "Ge", "Ge", "Ge", "Ge", "Ge", "O", "O", "O", "O", "O", "O", "O", "O", "O", "O", "Ge", "Ge", "Ge", "Ge", "Ge", "O", "O", "O", "O", "O", "O", "O", "O", "O", "O", "Ge", "Ge", "Ge", "Ge", "Ge", "O", "O", "O", "O", "O", "O", "O", "O", "O", "O", "Ge", "Ge", "Ge", "Ge", "Ge", "O", "O", "O", "O", "O", "O", "O", "O", "O", "O", "Ge", "Ge", "Ge", "Ge", "Ge", "O", "O", "O", "O", "O", "Rh", "Rh", "Rh", "Rh", "Rh", "Rh", "Rh", "Rh", "Rh", "Rh", "Rh", "Rh", "Rh", "Rh", "Rh", "Rh", "Rh", "Rh", "Rh", "Rh", "Rh", "Rh", "Rh", "Rh", "Rh", "Rh", "Rh", "Rh", "Rh", "Rh", "Rh", "Rh", "Rh", "Rh", "Rh", "Rh", "Rh", "Rh", "Rh", "Rh", "Rh", "Rh", "Rh", "Rh", "Rh", "Rh", "Rh", "Rh", "Rh", "Rh", "Rh", "Rh", "Rh", "Rh", "Rh", "Rh", "Rh", "Rh", "Rh", "Rh"], "positions_angstrom": [[-4.427, 2.244, 5.597], [-4.427, -6.284, 5.597], [-9.351, -6.284, 5.597], [-1.965, -2.02, 5.597], [-6.889, -2.02, 5.597], [-6.109, -9.1, 6.151], [-3.647, -4.836, 6.151], [-8.571, -4.836, 6.151], [-1.185, -0.572, 6.151], [-6.109, -0.572, 6.151], [-6.916, 3.699, 5.665], [-6.916, -4.829, 5.665], [-4.454, -9.093, 5.665], [-4.454, -0.565, 5.665], [-1.993, -4.829, 5.665], [-6.959, -7.739, 5.5], [-4.497, -3.475, 5.5], [-2.035, -7.739, 5.5], [-2.035, 0.789, 5.5], [-6.959, 0.789, 5.5], [-8.541, -7.676, 6.218], [-6.079, -3.412, 6.218], [-3.617, -7.676, 6.218], [-3.617, 0.853, 6.218], [-1.155, -3.412, 6.218], [-8.588, -4.806, 7.902], [-6.127, -0.542, 7.902], [-3.665, -4.806, 7.902], [-6.127, -9.071, 7.902], [-1.203, -0.542, 7.902], [-8.482, -7.591, 7.98], [-6.02, -3.327, 7.98], [-3.558, -7.591, 7.98], [-3.558, 0.937, 7.98], [-1.096, -3.327, 7.98], [-7.49, -8.69, 8.916], [-5.028, -4.426, 8.916], [-2.567, -8.69, 8.916], [-2.567, -0.162, 8.916], [-7.49, -0.162, 8.916], [-3.612, -10.022, 9.336], [-1.15, -5.758, 9.336], [-6.074, -5.758, 9.336], [-6.074, 2.77, 9.336], [-3.612, -1.494, 9.336], [-6.797, -8.183, 10.434], [-4.336, -3.919, 10.434], [-1.874, -8.183, 10.434], [-1.874, 0.345, 10.434], [-6.797, 0.345, 10.434], [-6.03, -6.671, 10.822], [-3.568, -2.407, 10.822], [-8.492, -2.407, 10.822], [-3.568, -10.935, 10.822], [-6.03, 1.858, 10.822], [-9.293, -6.887, 11.302], [-6.831, -2.623, 11.302], [-4.37, -6.887, 11.302], [-4.37, 1.641, 11.302], [-1.908, -2.623, 11.302], [-6.832, -5.936, 12.193], [-4.37, -1.672, 12.193], [-1.908, -5.936, 12.193], [-4.37, -10.2, 12.193], [-6.832, 2.592, 12.193], [-8.486, -6.17, 12.684], [-6.024, -1.906, 12.684], [-3.562, -6.17, 12.684], [-6.024, -10.434, 12.684], [-1.1, -1.906, 12.684], [-1.655, -8.88, 13.258], [-6.556, -0.341, 13.259], [-4.117, -4.616, 13.26], [-6.567, -8.872, 13.253], [-1.643, -0.344, 13.248], [-8.679, -7.229, 14.084], [-6.228, -2.962, 14.08], [-3.759, -7.22, 14.088], [-3.748, 1.312, 14.09], [-1.286, -2.956, 14.089], [-7.646, -8.536, 14.574], [-5.209, -4.278, 14.569], [-2.738, -8.538, 14.574], [-2.725, -0.006, 14.565], [-7.637, 0.001, 14.578], [-3.676, -9.948, 15.014], [-1.162, -5.7, 14.99], [-6.159, -5.68, 15.012], [-6.088, 2.823, 15.011], [-3.674, -1.418, 14.972], [-6.889, -8.113, 16.108], [-4.457, -3.841, 16.099], [-1.973, -8.111, 16.102], [-1.958, 0.405, 16.097], [-6.893, 0.429, 16.118], [-6.245, -6.548, 16.503], [-3.818, -2.267, 16.466], [-1.301, -6.554, 16.483], [-3.786, -10.82, 16.501], [-6.241, 1.991, 16.517], [-2.344, -11.09, 17.486], [-7.278, -2.656, 17.482], [-4.782, -6.844, 17.446], [-4.848, 1.689, 17.563], [-2.379, -2.573, 17.437], [-7.23, -5.612, 17.616], [-4.819, -1.274, 17.517], [-2.27, -5.531, 17.531], [-4.813, -9.884, 17.576], [-7.247, 3.004, 17.542], [-2.409, -11.243, 19.22], [-7.307, -2.783, 19.219], [-4.81, -6.997, 19.18], [-4.92, 1.556, 19.3], [-2.437, -2.739, 19.167], [-3.272, -9.936, 19.996], [-8.141, -1.443, 19.971], [-5.662, -5.703, 20.001], [-5.812, 2.858, 20.053], [-3.264, -1.4, 19.923], [-0.8, 0.125, 19.758], [-8.075, -4.209, 19.866], [-5.656, -8.402, 19.77], [-5.683, 0.087, 19.836], [-3.196, -4.187, 19.767], [-7.369, 2.946, 19.268], [-7.273, -5.653, 19.349], [-4.868, -9.872, 19.306], [-4.865, -1.321, 19.248], [-2.338, -5.602, 19.261], [-3.319, 1.592, 19.964], [-3.192, -7.027, 19.787], [-8.2, -7.019, 19.91], [-0.824, -2.744, 19.797], [-5.683, -2.748, 19.819], [-13.971, -8.725, 22.854], [-11.348, -9.293, 22.84], [-16.108, -5.602, 22.818], [-14.467, -11.278, 22.838], [-11.841, -11.852, 22.85], [-16.598, -8.162, 22.834], [-14.955, -13.84, 22.819], [-12.336, -14.408, 22.86], [-17.098, -10.71, 22.852], [-15.445, -16.404, 22.838], [-12.826, -16.962, 22.838], [-17.587, -13.267, 22.846], [-13.476, -6.167, 22.846], [-13.321, -19.525, 22.847], [-18.076, -15.828, 22.82], [-15.043, -7.161, 24.71], [-12.413, -7.726, 24.715], [-9.785, -8.296, 24.702], [-15.536, -9.717, 24.713], [-12.909, -10.287, 24.71], [-10.276, -10.852, 24.702], [-16.031, -12.273, 24.706], [-13.411, -12.845, 24.705], [-10.777, -13.409, 24.714], [-16.523, -14.832, 24.702], [-13.901, -15.403, 24.71], [-11.273, -15.97, 24.718], [-17.013, -17.394, 24.703], [-14.387, -17.959, 24.715], [-11.76, -18.531, 24.709], [-13.978, -8.721, 26.624], [-11.352, -9.29, 26.624], [-16.112, -5.594, 26.624], [-14.47, -11.28, 26.624], [-11.844, -11.848, 26.624], [-16.604, -8.153, 26.624], [-14.963, -13.838, 26.624], [-12.337, -14.407, 26.624], [-17.096, -10.711, 26.624], [-15.455, -16.397, 26.624], [-12.829, -16.965, 26.624], [-17.589, -13.27, 26.624], [-13.486, -6.163, 26.624], [-13.322, -19.524, 26.624], [-18.081, -15.828, 26.624], [-15.045, -7.158, 28.518], [-12.419, -7.726, 28.518], [-9.793, -8.295, 28.518], [-15.537, -9.716, 28.518], [-12.911, -10.285, 28.518], [-10.285, -10.853, 28.518], [-16.029, -12.275, 28.518], [-13.404, -12.843, 28.518], [-10.778, -13.412, 28.518], [-16.522, -14.833, 28.518], [-13.896, -15.402, 28.518], [-11.27, -15.97, 28.518], [-17.014, -17.392, 28.518], [-14.388, -17.96, 28.518], [-11.762, -18.529, 28.518]]}, "structure_relaxed_by_DFT": {"cell_angstrom": [[-7.386, 4.264, 0.0], [-2.462, -12.792, 0.0], [0.0, 0.0, 34.018]], "elements": ["O", "O", "O", "O", "O", "Ge", "Ge", "Ge", "Ge", "Ge", "O", "O", "O", "O", "O", "O", "O", "O", "O", "O", "Ge", "Ge", "Ge", "Ge", "Ge", "O", "O", "O", "O", "O", "O", "O", "O", "O", "O", "Ge", "Ge", "Ge", "Ge", "Ge", "O", "O", "O", "O", "O", "O", "O", "O", "O", "O", "Ge", "Ge", "Ge", "Ge", "Ge", "O", "O", "O", "O", "O", "O", "O", "O", "O", "O", "Ge", "Ge", "Ge", "Ge", "Ge", "O", "O", "O", "O", "O", "O", "O", "O", "O", "O", "Ge", "Ge", "Ge", "Ge", "Ge", "O", "O", "O", "O", "O", "O", "O", "O", "O", "O", "Ge", "Ge", "Ge", "Ge", "Ge", "O", "O", "O", "O", "O", "O", "O", "O", "O", "O", "Ge", "Ge", "Ge", "Ge", "Ge", "O", "O", "O", "O", "O", "O", "O", "O", "O", "O", "Ge", "Ge", "Ge", "Ge", "Ge", "O", "O", "O", "O", "O", "Rh", "Rh", "Rh", "Rh", "Rh", "Rh", "Rh", "Rh", "Rh", "Rh", "Rh", "Rh", "Rh", "Rh", "Rh", "Rh", "Rh", "Rh", "Rh", "Rh", "Rh", "Rh", "Rh", "Rh", "Rh", "Rh", "Rh", "Rh", "Rh", "Rh", "Rh", "Rh", "Rh", "Rh", "Rh", "Rh", "Rh", "Rh", "Rh", "Rh", "Rh", "Rh", "Rh", "Rh", "Rh", "Rh", "Rh", "Rh", "Rh", "Rh", "Rh", "Rh", "Rh", "Rh", "Rh", "Rh", "Rh", "Rh", "Rh", "Rh"], "positions_angstrom": [[-4.427, 2.244, 5.597], [-4.427, -6.284, 5.597], [-9.351, -6.284, 5.597], [-1.965, -2.02, 5.597], [-6.889, -2.02, 5.597], [-6.109, -9.1, 6.151], [-3.647, -4.836, 6.151], [-8.571, -4.836, 6.151], [-1.185, -0.572, 6.151], [-6.109, -0.572, 6.151], [-6.916, 3.699, 5.665], [-6.916, -4.829, 5.665], [-4.454, -9.093, 5.665], [-4.454, -0.565, 5.665], [-1.993, -4.829, 5.665], [-6.959, -7.739, 5.5], [-4.497, -3.475, 5.5], [-2.035, -7.739, 5.5], [-2.035, 0.789, 5.5], [-6.959, 0.789, 5.5], [-8.541, -7.676, 6.218], [-6.079, -3.412, 6.218], [-3.617, -7.676, 6.218], [-3.617, 0.853, 6.218], [-1.155, -3.412, 6.218], [-8.588, -4.806, 7.902], [-6.127, -0.542, 7.902], [-3.665, -4.806, 7.902], [-6.127, -9.071, 7.902], [-1.203, -0.542, 7.902], [-8.482, -7.591, 7.98], [-6.02, -3.327, 7.98], [-3.558, -7.591, 7.98], [-3.558, 0.937, 7.98], [-1.096, -3.327, 7.98], [-7.49, -8.69, 8.916], [-5.028, -4.426, 8.916], [-2.567, -8.69, 8.916], [-2.567, -0.162, 8.916], [-7.49, -0.162, 8.916], [-3.612, -10.022, 9.336], [-1.15, -5.758, 9.336], [-6.074, -5.758, 9.336], [-6.074, 2.77, 9.336], [-3.612, -1.494, 9.336], [-6.797, -8.183, 10.434], [-4.336, -3.919, 10.434], [-1.874, -8.183, 10.434], [-1.874, 0.345, 10.434], [-6.797, 0.345, 10.434], [-6.03, -6.671, 10.822], [-3.568, -2.407, 10.822], [-8.492, -2.407, 10.822], [-3.568, -10.935, 10.822], [-6.03, 1.858, 10.822], [-9.293, -6.887, 11.302], [-6.831, -2.623, 11.302], [-4.37, -6.887, 11.302], [-4.37, 1.641, 11.302], [-1.908, -2.623, 11.302], [-6.832, -5.936, 12.193], [-4.37, -1.672, 12.193], [-1.908, -5.936, 12.193], [-4.37, -10.2, 12.193], [-6.832, 2.592, 12.193], [-8.486, -6.17, 12.684], [-6.024, -1.906, 12.684], [-3.562, -6.17, 12.684], [-6.024, -10.434, 12.684], [-1.1, -1.906, 12.684], [-1.667, -8.883, 13.247], [-6.57, -0.347, 13.249], [-4.133, -4.623, 13.251], [-6.578, -8.877, 13.244], [-1.652, -0.348, 13.241], [-8.686, -7.244, 14.059], [-6.239, -2.981, 14.052], [-3.771, -7.241, 14.058], [-3.758, 1.293, 14.062], [-1.298, -2.978, 14.06], [-7.652, -8.543, 14.586], [-5.221, -4.288, 14.582], [-2.747, -8.547, 14.584], [-2.731, -0.013, 14.578], [-7.648, -0.01, 14.588], [-3.676, -9.962, 15.008], [-1.174, -5.708, 14.99], [-6.169, -5.686, 15.018], [-6.105, 2.823, 15.004], [-3.673, -1.428, 14.967], [-6.878, -8.11, 16.09], [-4.452, -3.834, 16.08], [-1.974, -8.105, 16.084], [-1.953, 0.413, 16.081], [-6.884, 0.434, 16.094], [-6.241, -6.546, 16.534], [-3.816, -2.261, 16.489], [-1.303, -6.55, 16.51], [-3.777, -10.814, 16.526], [-6.245, 2.0, 16.534], [-2.328, -11.101, 17.475], [-7.267, -2.682, 17.46], [-4.762, -6.854, 17.43], [-4.839, 1.689, 17.538], [-2.378, -2.591, 17.43], [-7.233, -5.63, 17.636], [-4.831, -1.264, 17.502], [-2.27, -5.531, 17.542], [-4.812, -9.879, 17.573], [-7.268, 2.998, 17.534], [-2.398, -11.229, 19.23], [-7.289, -2.786, 19.216], [-4.786, -6.985, 19.184], [-4.916, 1.575, 19.294], [-2.435, -2.727, 19.183], [-3.253, -9.902, 19.979], [-8.095, -1.419, 19.948], [-5.624, -5.674, 19.991], [-5.792, 2.902, 20.02], [-3.248, -1.356, 19.892], [-0.823, 0.143, 19.726], [-8.083, -4.203, 19.849], [-5.671, -8.384, 19.738], [-5.708, 0.109, 19.799], [-3.204, -4.178, 19.76], [-7.371, 2.962, 19.28], [-7.258, -5.655, 19.392], [-4.865, -9.858, 19.322], [-4.864, -1.3, 19.253], [-2.317, -5.588, 19.295], [-3.308, 1.583, 19.938], [-3.161, -7.039, 19.77], [-8.188, -7.035, 19.912], [-0.81, -2.749, 19.777], [-5.651, -2.762, 19.779], [-13.977, -8.726, 22.817], [-11.348, -9.295, 22.804], [-16.108, -5.598, 22.78], [-14.47, -11.279, 22.804], [-11.845, -11.852, 22.812], [-16.602, -8.159, 22.801], [-14.965, -13.842, 22.778], [-12.339, -14.403, 22.823], [-17.098, -10.711, 22.817], [-15.453, -16.411, 22.801], [-12.832, -16.959, 22.802], [-17.594, -13.264, 22.807], [-13.474, -6.172, 22.812], [-13.319, -19.528, 22.81], [-18.078, -15.822, 22.784], [-15.045, -7.162, 24.67], [-12.413, -7.729, 24.675], [-9.785, -8.297, 24.66], [-15.535, -9.718, 24.673], [-12.909, -10.288, 24.668], [-10.276, -10.853, 24.661], [-16.031, -12.276, 24.667], [-13.411, -12.848, 24.664], [-10.776, -13.411, 24.674], [-16.523, -14.834, 24.659], [-13.903, -15.405, 24.667], [-11.273, -15.97, 24.676], [-17.013, -17.396, 24.664], [-14.386, -17.962, 24.674], [-11.758, -18.53, 24.668], [-13.977, -8.723, 26.588], [-11.351, -9.292, 26.588], [-16.111, -5.596, 26.588], [-14.47, -11.281, 26.588], [-11.844, -11.85, 26.588], [-16.603, -8.154, 26.588], [-14.962, -13.84, 26.588], [-12.336, -14.408, 26.588], [-17.096, -10.713, 26.588], [-15.454, -16.398, 26.588], [-12.828, -16.967, 26.588], [-17.588, -13.271, 26.588], [-13.485, -6.164, 26.588], [-13.321, -19.525, 26.588], [-18.08, -15.83, 26.588], [-15.044, -7.16, 28.482], [-12.418, -7.728, 28.482], [-9.792, -8.297, 28.482], [-15.536, -9.718, 28.482], [-12.91, -10.286, 28.482], [-10.284, -10.855, 28.482], [-16.029, -12.276, 28.482], [-13.403, -12.845, 28.482], [-10.777, -13.414, 28.482], [-16.521, -14.835, 28.482], [-13.895, -15.403, 28.482], [-11.269, -15.972, 28.482], [-17.014, -17.393, 28.482], [-14.388, -17.962, 28.482], [-11.762, -18.53, 28.482]]}, "run_times": ["search of a film's placings with PET-MAD (195 atoms): 101 s on 16 vCPUs (Intel Xeon).", "r²SCAN+rVV10 relaxation of a slab, 5 runs (60 to 195 atoms): 24 to 629 s each on 16 vCPUs (AMD EPYC, Intel Xeon).", "r²SCAN+rVV10 levels of a slab (195 atoms): 130 s on 16 vCPUs (AMD EPYC)."]}